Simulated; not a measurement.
{"formula": "LaMnN3", "space_group": "P-1", "property": "altermagnetism and spin splitting", "method": {"name": "r²SCAN", "program": "dft", "known_error": "Its classing of a given order agreed with a second analysis for all 137 antiferromagnets in our tests, so it is as sure as the calculated order and structure."}, "notes": ["The remaining notes are on the crystal's structure and ground state.", "r²SCAN can choose the wrong magnetic order, or give one to a crystal that really has none."], "caution": "The crystal's structure or ground state is in some doubt; see the notes after the results.", "structure": {"cell": {"a": 4.108, "b": 5.544, "c": 6.421, "alpha": 72.47, "beta": 81, "gamma": 78.07}, "sites": [["La", "2i", 0.2635, 0.3275, 0.2523], ["Mn", "2i", 0.1232, 0.1096, 0.8181], ["N", "2i", 0.1499, 0.7474, 0.9539], ["N", "2i", 0.2044, 0.7685, 0.4028], ["N", "2i", 0.5043, 0.794, 0.3434]], "relaxed_in": "r²SCAN", "starting_structure": "a calculated one from the Alexandria database"}, "values": {"is_altermagnet": false, "largest_spin_moment_within_a_sphere_μB": 2.51}, "ground_state": {"method": "r²SCAN", "program": "dft", "energy_above_hull_meV_per_atom": 59, "magnetic_order": "antiferromagnetic"}, "notes_on_the_results": {"notes": ["In the calculated order, spins are opposed in all of the Mn–Mn pairs at 2.45 Å. The real crystal's pattern can be another.", "It isn't an altermagnet, since an inversion takes one spin's atoms to the other's, which makes the two spins' bands the same at every k-point. None of the orders that were searched is one.", "The remaining notes are on the crystal's structure and ground state.", "The crystal's relaxation moved far from the starting structure.", "Without a U, the gap in r²SCAN of a compound with moments on an open d shell can be several times too narrow."]}}